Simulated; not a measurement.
{"material": "amorphous SiO₂/largely crystalline HfO₂ with an oxide layer of 50% Ba and 50% Sr", "family": "dipole layers between amorphous silica and largely crystalline hafnia", "design": {"dopant": "Ba", "codopant": "Sr", "share": 50}, "added_cations_1e14_per_cm2": {"Ba": 3.63, "Sr": 3.63}, "method": "Learned potentials made this structure. NEP89 quenched the two films, and PET-MAD relaxed them, and then, with every mass set to 25 u, melted the middle of the stack at 5000 K, held it at 3200 K for 4.5 ps, cooled it to 1400 K in 9 ps and then to 100 K, and relaxed it. r²SCAN at 500 eV (PAW, Γ point, dipole correction) then relaxed it for up to 12 steps, towards 0.12 eV/Å. Atoms tagged 0 stayed where the potentials put them, and those tagged 2 moved as one body. The undoped stacks' and crystalline oxides' values were calculated beforehand in the DFT code, with the same PAW files. A threshold shift is the vacuum step of a blank, which is the same stack with a layer of HfO₂, less this stack's.", "check_against_measurements": "This method missed its check: for six elements, differences between mean shifts were 0.32 V off, where 0.25 was allowed and predicting no change gives 0.44. That supports a large change's direction, and not its size. The other quantities are unchecked. No measured shift was compared for Ba. Measured with Sr alone, in other stacks: the most negative of five caps of unknown dose (Kirsch et al., Applied Physics Letters, 2008), whose shifts were 0.25 to 0.6 V in size (Sivasubramani et al., VLSI Symposium 2007).", "limits": "There is no silicon channel, gate metal or fixed charge, and the layer was put at the interface by hand. The potentials have no explicit long-range electrostatics. PET-MAD's energies favour large dipoles more than r²SCAN's do, so it probably exaggerates differences between layers. The slab's free faces can set its gap. The melt's height is fixed by an assumed volume for each oxide, which the added thickness mostly repeats.", "note": "This is one small glass. Its step scatters from glass to glass by 0.6 to 1.2 V, depending on the layer, so only the mean of many is a prediction. A state's shares are as the DFT code divides it among the atoms, and another division would give other shares.", "zero_of_the_shifts": "The blank only adds HfO₂ to HfO₂, which should shift nothing, yet its vacuum step lies 0.26 ± 0.05 V from that of the stack with no layer, for an unknown cause. So the zero of these shifts is unsure by about that much, and those from the blank were mostly more negative than the measured ones.", "threshold_shift_of_all_cells_V": {"mean": -1.174, "standard_error": 0.09, "cells": 127, "mean_from_the_stack_with_no_layer": -0.912}, "r2SCAN": {"vacuum_step_hafnia_less_silica_eV": -1.275, "slab_gap_eV": 4.287, "highest_filled_state_shares": {"O": 0.95, "Si": 0.03, "Hf": 0.0, "Ba": 0.01, "Sr": 0.01}, "lowest_empty_state_shares": {"O": 0.41, "Si": 0.0, "Hf": 0.56, "Ba": 0.01, "Sr": 0.01}, "threshold_shift_V": -0.405, "largest_force_left_eV_per_angstrom": 0.075, "dopants": {"Ba": {"effective_coordination_number": 5.02, "oxygen_bond_angstrom": 2.653, "share_of_its_oxygens_on_Si": 0.59, "share_of_its_oxygens_on_Hf": 0.47}, "Sr": {"effective_coordination_number": 4.98, "oxygen_bond_angstrom": 2.532, "share_of_its_oxygens_on_Si": 0.72, "share_of_its_oxygens_on_Hf": 0.33}}, "Si_O_Si_bridges": 43, "oxygens_on_one_Si": 11, "O_O_bonds": 0}, "structure_from_the_learned_potentials": {"cell_angstrom": [10.5, 10.5, 30.0], "elements": "O O Si O O Si O Si Si O O O Si O O O O O O O O O O Si O O O O O Si Si O Si Si O O O O Si O O O O Si Si O Si Si Si O O Si Si O Si O O O Si O O O Si O Si O O Si O O O Si O O Hf O O O Hf O Hf O O O O O O Hf O O Hf O O O O O Hf O Hf O Hf O Hf O Hf Hf O Hf Hf Hf O Hf O O Hf O O Hf O Hf O Hf O O O O O O O O Hf Hf O Hf O O O O Hf O Hf O O O O O Ba Sr O Ba Ba Sr Ba O Sr O O Sr O O", "tags": "1011100100000111101111000110011001011110001000101000001011010010000110101212212112111221121111211222112222122221212121221122122111121112222112121111111111111111", "positions_angstrom": [[6.504, 6.467, 11.017], [4.267, 9.809, 9.051], [7.357, 1.709, 13.5], [1.6, 4.435, 11.996], [8.132, 2.597, 14.543], [1.011, 0.326, 7.004], [6.202, 9.382, 7.131], [7.523, 9.121, 13.33], [4.406, 6.244, 7.473], [1.91, 1.123, 5.903], [3.037, 5.492, 7.863], [6.726, 3.792, 5.443], [10.164, 8.204, 6.891], [1.163, 6.485, 10.083], [10.35, 4.515, 13.881], [8.022, 0.176, 13.488], [9.384, 3.884, 11.342], [7.624, 4.59, 7.861], [2.513, 0.879, 10.538], [2.208, 6.803, 12.277], [5.783, 1.584, 13.951], [4.995, 3.558, 15.636], [8.337, 10.475, 8.121], [10.288, 6.881, 9.433], [7.386, 8.302, 9.17], [2.146, 4.141, 9.677], [5.962, 9.17, 13.835], [5.408, 3.419, 7.725], [9.9, 5.67, 8.427], [2.217, 8.406, 12.087], [4.644, 8.238, 13.689], [10.489, 1.35, 7.709], [3.357, 1.663, 6.429], [2.198, 5.54, 10.884], [8.288, 2.269, 6.79], [3.216, 2.046, 14.257], [2.161, 8.862, 10.499], [3.902, 7.973, 15.074], [7.598, 7.597, 10.616], [9.252, 4.658, 5.939], [2.946, 2.609, 7.71], [0.332, 9.541, 6.278], [5.044, 6.814, 13.031], [2.288, 4.052, 8.039], [7.985, 3.82, 6.471], [8.599, 2.178, 9.425], [8.104, 3.077, 10.732], [4.647, 9.438, 7.51], [2.755, 10.121, 9.621], [0.233, 6.815, 6.256], [1.908, 10.267, 8.228], [6.268, 4.406, 8.714], [8.918, 1.454, 8.028], [4.84, 5.424, 6.107], [4.623, 2.102, 15.049], [10.433, 8.205, 8.505], [1.109, 9.21, 12.946], [6.764, 3.862, 10.158], [7.622, 9.087, 7.785], [9.127, 7.041, 10.558], [4.16, 0.255, 6.657], [5.475, 5.844, 8.681], [0.137, 3.768, 12.499], [4.175, 7.852, 7.263], [10.364, 5.351, 6.895], [8.543, 8.26, 6.732], [1.026, 4.237, 7.038], [5.149, 5.802, 11.719], [8.291, 8.172, 14.324], [4.233, 2.712, 5.513], [7.533, 2.1, 11.896], [5.255, 3.833, 6.128], [8.78, 7.744, 17.41], [6.674, 0.805, 24.496], [6.743, 2.66, 20.376], [6.677, 4.304, 24.506], [1.422, 0.803, 24.497], [0.343, 0.816, 20.86], [2.718, 9.545, 24.128], [2.794, 7.81, 20.645], [6.71, 6.079, 20.457], [9.444, 2.552, 22.737], [5.947, 0.811, 20.805], [0.402, 2.583, 18.798], [5.717, 9.08, 18.693], [9.115, 7.804, 24.549], [6.722, 6.051, 22.545], [4.178, 4.364, 19.199], [5.472, 4.329, 20.922], [6.718, 9.554, 22.539], [1.569, 6.067, 20.401], [4.618, 0.993, 16.321], [2.797, 0.831, 20.125], [5.49, 6.055, 18.86], [6.723, 2.561, 22.543], [0.023, 6.079, 19.005], [9.612, 4.176, 19.055], [1.47, 6.049, 22.545], [2.72, 2.548, 24.131], [6.674, 7.806, 24.498], [6.715, 9.454, 20.356], [0.307, 4.271, 20.869], [7.97, 9.551, 24.123], [4.19, 9.547, 22.737], [0.056, 0.802, 23.023], [7.971, 2.55, 24.127], [5.424, 7.799, 20.907], [7.971, 6.051, 24.13], [2.719, 6.046, 24.132], [0.056, 7.801, 23.024], [3.864, 7.798, 24.555], [3.322, 0.869, 17.975], [3.868, 4.297, 24.557], [3.079, 9.361, 18.587], [5.304, 7.799, 23.027], [0.318, 7.821, 20.905], [4.193, 6.049, 22.744], [9.754, 0.809, 18.777], [1.422, 7.798, 24.5], [0.059, 4.302, 23.027], [2.812, 4.314, 20.677], [1.719, 9.586, 20.366], [9.115, 0.799, 24.548], [9.442, 9.553, 22.731], [9.147, 4.252, 17.162], [3.863, 0.793, 24.55], [1.473, 2.558, 22.544], [2.956, 6.052, 18.773], [8.948, 0.934, 17.023], [3.011, 2.829, 18.574], [4.168, 7.757, 19.17], [5.31, 4.301, 23.031], [1.8, 0.756, 16.876], [1.705, 2.552, 20.376], [5.681, 2.974, 18.754], [4.195, 2.551, 22.743], [1.469, 9.55, 22.541], [9.118, 4.3, 24.551], [5.304, 0.799, 23.025], [7.948, 4.589, 20.118], [9.537, 7.985, 19.152], [1.426, 4.301, 24.505], [8.383, 9.916, 19.404], [9.443, 6.052, 22.741], [7.62, 8.786, 11.733], [7.959, 7.621, 20.372], [0.069, 2.418, 15.518], [2.49, 10.121, 14.835], [0.382, 9.519, 18.842], [10.372, 0.224, 11.337], [7.209, 9.493, 16.548], [3.733, 5.243, 14.417], [9.539, 6.318, 15.421], [8.43, 2.247, 19.446], [3.34, 2.604, 11.791], [5.034, 4.39, 12.458], [3.658, 9.043, 12.667], [7.174, 2.916, 16.771], [3.841, 5.818, 10.729], [0.462, 2.2, 12.711]]}, "structure_after_r2SCAN": {"cell_angstrom": [10.5, 10.5, 30.0], "elements": "O O Si O O Si O Si Si O O O Si O O O O O O O O O O Si O O O O O Si Si O Si Si O O O O Si O O O O Si Si O Si Si Si O O Si Si O Si O O O Si O O O Si O Si O O Si O O O Si O O Hf O O O Hf O Hf O O O O O O Hf O O Hf O O O O O Hf O Hf O Hf O Hf O Hf Hf O Hf Hf Hf O Hf O O Hf O O Hf O Hf O Hf O O O O O O O O Hf Hf O Hf O O O O Hf O Hf O O O O O Ba Sr O Ba Ba Sr Ba O Sr O O Sr O O", "tags": "1011100100000111101111000110011001011110001000101000001011010010000110101212212112111221121111211222112222122221212121221122122111121112222112121111111111111111", "positions_angstrom": [[6.514, 6.477, 11.022], [4.267, 9.809, 9.051], [7.307, 1.767, 13.42], [1.638, 4.373, 11.97], [8.07, 2.73, 14.395], [1.011, 0.326, 7.004], [6.202, 9.382, 7.131], [7.449, 9.178, 13.255], [4.406, 6.244, 7.473], [1.91, 1.123, 5.903], [3.037, 5.492, 7.863], [6.726, 3.792, 5.443], [10.164, 8.204, 6.891], [1.154, 6.444, 10.073], [10.412, 4.616, 13.817], [7.935, 0.228, 13.459], [9.374, 3.928, 11.31], [7.624, 4.59, 7.861], [2.476, 0.822, 10.56], [2.194, 6.764, 12.253], [5.733, 1.652, 13.866], [4.759, 3.637, 15.454], [8.337, 10.475, 8.121], [10.288, 6.881, 9.433], [7.386, 8.302, 9.17], [2.157, 4.118, 9.668], [5.883, 9.193, 13.749], [5.408, 3.419, 7.725], [9.9, 5.67, 8.427], [2.172, 8.367, 12.021], [4.574, 8.243, 13.637], [10.489, 1.35, 7.709], [3.357, 1.663, 6.429], [2.202, 5.506, 10.864], [8.288, 2.269, 6.79], [3.144, 2.003, 14.04], [2.156, 8.794, 10.43], [3.794, 8.016, 15.007], [7.599, 7.609, 10.612], [9.252, 4.658, 5.939], [2.946, 2.609, 7.71], [0.332, 9.541, 6.278], [4.987, 6.812, 13.01], [2.288, 4.052, 8.039], [7.985, 3.82, 6.471], [8.599, 2.178, 9.425], [8.107, 3.098, 10.71], [4.647, 9.438, 7.51], [2.744, 10.088, 9.617], [0.233, 6.815, 6.256], [1.908, 10.267, 8.228], [6.268, 4.406, 8.714], [8.918, 1.454, 8.028], [4.84, 5.424, 6.107], [4.503, 2.15, 14.892], [10.433, 8.205, 8.505], [1.037, 9.156, 12.847], [6.76, 3.871, 10.149], [7.622, 9.087, 7.785], [9.133, 7.058, 10.564], [4.16, 0.255, 6.657], [5.475, 5.844, 8.681], [0.129, 3.786, 12.466], [4.175, 7.852, 7.263], [10.364, 5.351, 6.895], [8.543, 8.26, 6.732], [1.026, 4.237, 7.038], [5.154, 5.806, 11.704], [8.234, 8.236, 14.232], [4.233, 2.712, 5.513], [7.503, 2.09, 11.816], [5.255, 3.833, 6.128], [8.515, 7.862, 17.215], [6.43, 0.976, 24.234], [6.488, 2.836, 20.117], [6.433, 4.475, 24.244], [1.179, 0.974, 24.234], [0.094, 0.986, 20.596], [2.475, 9.716, 23.865], [2.55, 7.95, 20.39], [6.453, 6.247, 20.2], [9.2, 2.724, 22.475], [5.698, 0.984, 20.544], [0.162, 2.74, 18.537], [5.434, 9.28, 18.45], [8.872, 7.976, 24.286], [6.478, 6.222, 22.282], [3.927, 4.527, 18.944], [5.212, 4.499, 20.656], [6.475, 9.726, 22.277], [1.322, 6.227, 20.139], [4.536, 1.078, 16.183], [2.568, 0.986, 19.927], [5.246, 6.217, 18.595], [6.479, 2.732, 22.28], [-0.225, 6.24, 18.762], [9.361, 4.328, 18.831], [1.227, 6.22, 22.282], [2.477, 2.72, 23.868], [6.431, 7.977, 24.236], [6.447, 9.619, 20.105], [0.064, 4.429, 20.614], [7.726, 9.722, 23.861], [3.947, 9.718, 22.475], [-0.187, 0.974, 22.761], [7.728, 2.722, 23.865], [5.161, 7.963, 20.639], [7.727, 6.223, 23.867], [2.476, 6.218, 23.87], [-0.188, 7.973, 22.761], [3.62, 7.97, 24.292], [3.204, 1.011, 17.806], [3.625, 4.468, 24.294], [2.814, 9.516, 18.382], [5.061, 7.97, 22.764], [0.077, 7.99, 20.653], [3.95, 6.22, 22.482], [9.5, 0.962, 18.584], [1.179, 7.97, 24.237], [-0.184, 4.473, 22.765], [2.566, 4.487, 20.419], [1.476, 9.734, 20.107], [8.872, 0.97, 24.286], [9.198, 9.724, 22.469], [8.932, 4.42, 16.943], [3.62, 0.965, 24.288], [1.23, 2.73, 22.281], [2.692, 6.205, 18.498], [8.766, 1.067, 16.806], [2.777, 2.968, 18.36], [3.91, 7.908, 18.91], [5.066, 4.472, 22.768], [1.726, 0.903, 16.67], [1.468, 2.713, 20.116], [5.43, 3.125, 18.498], [3.952, 2.722, 22.481], [1.225, 9.721, 22.278], [8.875, 4.471, 24.288], [5.061, 0.97, 22.762], [7.686, 4.758, 19.861], [9.277, 8.147, 18.932], [1.182, 4.472, 24.243], [8.116, 10.077, 19.163], [9.2, 6.223, 22.478], [7.58, 8.846, 11.667], [7.691, 7.79, 20.132], [-0.029, 2.551, 15.464], [2.381, 10.188, 14.669], [0.125, 9.674, 18.595], [10.324, 0.246, 11.288], [6.997, 9.654, 16.361], [3.432, 5.249, 14.203], [9.52, 6.454, 15.326], [8.173, 2.422, 19.188], [3.459, 2.596, 11.638], [5.057, 4.385, 12.414], [3.598, 9.026, 12.588], [6.989, 3.074, 16.538], [3.84, 5.804, 10.711], [0.325, 2.206, 12.706]]}, "run_times": ["melt and quench of 2 cells with the learned potential PET-MAD, 64 runs (160 atoms): 2,020 to 5,320 s each on 4 vCPUs (AMD EPYC, Intel Xeon).", "r²SCAN relaxation, 127 runs (160 atoms): 115 to 1,219 s each on 16 vCPUs (AMD EPYC, Intel Xeon).", "HSE06 single point, 4 runs (160 atoms): 393 to 486 s each on 16 vCPUs (AMD EPYC)."]}